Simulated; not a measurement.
{"formula": "Ca2Rh5ZnSi2", "space_group": "P4/mbm", "property": "plasma frequency and Fermi velocity", "method": {"name": "r²SCAN", "program": "The DFT code and BoltzTraP2 26.3.1", "known_error": "In our tests on 28 metals, its plasma frequencies missed the measured ones by 13% in the median and were mostly too high, most of all in the magnets Fe and FeSn, at 1.7 and 2.6 times the measured."}, "notes": ["BoltzTraP2 interpolated the bands from 3045 irreducible k-points. The sums over the Fermi surface are at 300 K, without spin–orbit coupling. The plasma frequency is Drude's, unscreened. All electrons are taken to have one mean free path λ, which isn't calculated. Correlations that make electrons heavier are left out."], "values": {"plasma_frequency_eV": 2.92, "rms_fermi_velocity_1e5_m_per_s": 3.71, "resistivity_times_mean_free_path_1e-16_ohm_m2": 24.5, "lowest_plasma_frequency_eV": 2.6, "highest_plasma_frequency_eV": 3.46, "resistivity_times_mean_free_path_along_best_axis_1e-16_ohm_m2": 16.2, "resistivity_times_mean_free_path_along_worst_axis_1e-16_ohm_m2": 33.1}, "structure": {"cell": {"a": 9.965, "c": 3.168}, "sites": [["Ca", "4g", 0.1729, 0.6729, 0], ["Rh", "2c", 0, 0.5, 0.5], ["Rh", "8j", 0.0671, 0.208, 0.5], ["Zn", "2a", 0, 0, 0], ["Si", "4g", 0.3713, 0.8713, 0]], "relaxed_in": "r²SCAN", "starting_structure": "a calculated one from the Alexandria database"}, "ground_state": {"method": "r²SCAN", "program": "dft", "energy_above_hull_meV_per_atom": 17, "magnetic_order": "none"}, "notes_on_the_results": {"notes": ["The plasma frequency is 2.60 eV in the ab plane and 3.46 along c, with a root mean square of 2.92. On their own k-mesh, these sums have 0.37 states per eV and atom at the Fermi level.", "The resistivity times λ is 33.1 × 10⁻¹⁶ Ω m² in the ab plane and 16.2 along c, with a harmonic mean of 24.5."]}, "run_times": {"this_property": ["r²SCAN single point with band energies, 16 runs (20 atoms, 144 k-points): from 14 s (bands at 84 k-points) to 2.2 min (bands at 320 k-points) on 16 vCPUs, summing to 14 min.", "BoltzTraP2, band interpolation and Boltzmann transport, 6 runs (20 atoms): from 3 s (10 bands, 42 irreducible k-points) to 89 s (12 bands, 3,045 irreducible k-points) on 4 vCPUs (AMD EPYC), summing to 2.0 min.", "Together these used 3.9 vCPU-hours."]}}